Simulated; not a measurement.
{"formula": "BiGaO3", "space_group": "Pnma", "property": "band gap", "method": {"name": "HSE06, without phonons or spin–orbit coupling, but for the values that name the coupling", "program": "dft", "known_error": "In our tests on 56 compounds of Tl, Pb or Bi, HSE06 without spin–orbit coupling missed the measured gap by 0.5 eV on average, and was usually too wide."}, "notes": ["HSE06's band edges were sought on its k-mesh, at points where the ground state's bands lie at or near their edges, and where its own levels pointed to a narrower gap. So a place that symmetry doesn't fix is usually taken from those bands, and is only rough.", "The change that spin–orbit coupling makes to the gap is from HSE06 made self-consistent with it.", "In our tests on 16 gaps under 4 eV, HSE06 with the coupling was 0.2 eV narrower than measured on average, and it can be 1 eV narrower in an ionic crystal.", "Coordinates of k are in the reciprocal axes of the conventional cell."], "caution": "The crystal's structure or ground state is in some doubt; see the notes after the results.", "structure": {"cell": {"a": 5.574, "b": 7.742, "c": 5.408}, "sites": [["Bi", "4c", 0.0472, 0.25, 0.493], ["Ga", "4a", 0, 0, 0], ["O", "4c", 0.4769, 0.25, 0.5863], ["O", "8d", 0.2038, 0.5417, 0.7005]], "relaxed_in": "r²SCAN", "starting_structure": "a calculated one from the Open Quantum Materials Database"}, "values": {"band_gap_eV": 4.0, "gap_type": "indirect", "valence_top_at": "near k = (0.4, 0, 0.17)", "conduction_bottom_at": "Γ", "least_direct_gap_eV": 4.27, "least_direct_gap_at": "near k = (0.41, 0, 0.27)", "band_gap_with_spin_orbit_eV": 3.28, "least_direct_gap_with_spin_orbit_eV": 3.58}, "ground_state": {"method": "r²SCAN", "program": "dft", "energy_above_hull_meV_per_atom": 74, "band_gap_eV": 3.38, "band_gap_with_spin_orbit_eV": 2.66, "magnetic_order": "none"}, "notes_on_the_results": {"notes": ["The remaining notes are on the crystal's structure and ground state.", "Another structure of this formula, a measured one (COD 4002370) in space group Pcca, lies 59 meV per atom below the crystal."]}, "run_times": {"this_property": ["HSE06 single point with band energies, 2 runs (20 atoms): 11 s (3×3×3 k-mesh, bands at 3 k-points) and 21 s (24 k-points, bands at 8 k-points) on 16 vCPUs (AMD EPYC).", "HSE06+SOC single point with band energies (20 atoms, 3×3×3 k-mesh, bands at 3 k-points): 85 s on 32 vCPUs (AMD EPYC).", "Together these used 54 vCPU-minutes."]}}